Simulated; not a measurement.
{"formula": "CrPd12In3", "space_group": "P4/mmm", "property": "magnetic ground state among collinear orders", "method": {"name": "r²SCAN", "program": "dft", "known_error": "On metals of V to Ni other than oxides and halides in our tests, it told rightly whether a magnet has a net moment or is an antiferromagnet in 82 of 96, made strong magnets' net moments 14% too large on average, and gave moments to 13 of 22 that have no magnetic order. Its competing phases and elements may have used any of our builds. Put on one zero, their energies agreed within 0.13 meV per atom in nine of ten, but about one magnetic run in fifty ended in another state."}, "notes": ["The moments are spins alone, and a site's is that within a sphere whose radius is about 0.4 of its atom's shortest bond.", "r²SCAN puts the magnetic metals Cr, Fe and Co too low in energy beside many of their compounds, so one that has been made can seem unstable, most of all where that element is among its competing phases.", "Plain r²SCAN's moments in the antiferromagnetic metals that we tested were about right where the measured ones are large, but 1 to 2 μB too high where those are about 2 μB or less. Plain r²SCAN also gives moments, small or large, to many metals that have no magnetic order."], "caution": "Some of these results are doubtful; see the notes after them.", "structure": {"cell": {"a": 3.97, "c": 15.89}, "sites": [["Cr", "1a", 0, 0, 0], ["Pd", "1c", 0.5, 0.5, 0], ["Pd", "1d", 0.5, 0.5, 0.5], ["Pd", "2h", 0.5, 0.5, 0.2446], ["Pd", "4i", 0, 0.5, 0.1186], ["Pd", "4i", 0, 0.5, 0.3727], ["In", "1b", 0, 0, 0.5], ["In", "2g", 0, 0, 0.247]], "relaxed_in": "r²SCAN", "starting_structure": "a calculated one from the Alexandria database"}, "values": {"magnetic_order": "antiferromagnetic", "kind_of_order_is_decided_in_this_method": true, "net_moment_μB_per_formula_unit": 0.0, "site_moments_μB": {"Cr": [3.33, -3.33]}, "list_of_orders": [{"order": "the ground state's order (spins opposed in all of the Cr–Cr pairs at 3.97 Å and all at 15.89 Å)", "energy_meV_per_magnetic_atom": -122}, {"order": "spins opposed in all of the Cr–Cr pairs at 3.97 Å and none at 15.89 Å", "energy_meV_per_magnetic_atom": -122}, {"order": "spins opposed in half of the Cr–Cr pairs at 3.97 Å and none at 15.89 Å", "energy_meV_per_magnetic_atom": -61}, {"order": "spins opposed in half of the Cr–Cr pairs at 3.97 Å and all at 15.89 Å", "energy_meV_per_magnetic_atom": -59}, {"order": "parallel spins", "energy_meV_per_magnetic_atom": 0}]}, "ground_state": {"method": "r²SCAN", "program": "dft", "energy_above_hull_meV_per_atom": 21}, "notes_on_the_results": {"notes": ["By their coarse meshes of k-points, the list's energies can be several meV off.", "Spins are opposed in all of the Cr–Cr pairs at 3.97 Å and in none at 5.62 Å. The spins form alternating (111) layers, 2.8 Å apart.", "This is the lowest state found from six collinear starts. The list's distances and energies, per Cr, are from rougher runs with fewer k-points, on the structure relaxed from parallel spins. With the full k-points, and relaxed only where that promised a gain, this state lies 120 meV per Cr below parallel spins. Relaxing this order promised next to no gain, so its structure is the one to which the parallel start relaxed. The list leaves out further states, from −0.7 up."]}}